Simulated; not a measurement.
{"property": "formation energy and charge levels of a defect in a 2D semiconductor or insulator", "host": "monolayer WS₂ (2H)", "formula": "WS2", "defect": "La on a site of S", "symbol": "La_S", "series": ["Atoms on a site of S, in monolayer WS₂, with what is put in changing", "Monolayers with La on the site of an anion, with the host changing"], "method": "Plane-wave PAW DFT in our DFT code, on a free-standing monolayer that repeats only in its plane, with no symmetry and no vibrations. r²SCAN+rVV10 made 67 rough relaxations in a cell of 48 sites at one k-point, from different sites, remade bonds, random moves and net spins, and from the lowest neutral shapes among 120 relaxations in a learned potential. The search had no starts from the learned potential PET-MAD. In 3,051 other cases its starts gave a neutral form over 0.1 eV (4% of a typical gap) below the other first starts' in 1.0%, and such a form of another defect in 2.4%. That test covered only neutral states. r²SCAN+rVV10 relaxed the lowest few at each charge in the main cell of 108 sites at Γ, and HSE06, which has no dispersion here, relaxed the lowest few of those, and each charge's shape at the next. r²SCAN+rVV10 also tried HSE06's lowest. rev-vdW-DF2 relaxed only r²SCAN+rVV10's lowest, or failing that HSE06's. Each of these three functionals has its own lattice, which is held. Forces were brought under 0.025 eV/Å. The charges from −2 to +2 were tried. The screened hybrid is a single point on HSE06's structure. It is r²SCAN with a share of exact exchange that follows the sheet's calculated screening, from 7% at short range to 100% at long range. Spin–orbit coupling is only in the values that name it, which are single points with any moment along the normal. Each listed charge's lowest state in the main cell was tested by our DFT code's search for lower electronic states. A charged cell is corrected to a lone defect by our own form of the dielectric-slab correction (after Komsa and others, Phys. Rev. X 4, 031044), with r²SCAN+rVV10's static polarisabilities and the far atoms' potentials.", "lab_check_and_known_error": "This kind missed its lab check for levels, sites and ionisation energies, and passed it for the type of doping. The levels were measured by tunnelling in Mo and W dichalcogenides on substrates, while these sheets are free, and are themselves uncertain by 0.1 to 0.35 eV. With spin–orbit shifts added, HSE06's one-electron levels missed 21 measured depths by 0.30 eV on average (14% of the gap, against a mark of 10%), mostly by being shallower, and ordered 87% of clearly different pairs rightly. Its charge transition levels missed 12 by 0.29 eV (15%), the screened hybrid's by 0.27 (14%), and both ordered only 55% rightly. HSE06 had the measured type of doping in 24 of 26 cases, and the site, shape or spin in 10 of 14, some of them measured on thicker crystals, and two hosts' ionisation energies missed by 3% on average. Before doubtful measurements were set aside those were 25 of 29, 10 of 15 and, for three hosts, 6%. No formation energy was checked against a measurement. In r²SCAN+rVV10, and mostly in Mo and W dichalcogenides, a cell about twice as large moved formation energies and levels by 0.02 eV on average (under 1% of the mean energy or gap), though a shallow carrier's can move by 0.2. In that functional VASP repeated 49 formation energies to 0.02 eV on average (0.7% of their mean size), and 99 levels to under 0.01 eV (0.3% of the gap). In 59 cases from across this kind, a search with three times the starts found an HSE06 state that was over 0.1 eV lower (4% of a typical gap) at 10 of 195 charges, by up to 0.85 eV, though at none in a Mo or W dichalcogenide.", "definitions": "A defect counts as named while its guests stay near their sites and no other atom leaves its own by most of a bond. Other defects of the same atoms, such as swaps, weren't searched in full. Charge transition levels are thermodynamic, between the lowest shapes and spins found at each charge, and include the weakly screened energy of charging a sheet in vacuum. Of the band gaps, only the screened hybrid's and G₀W₀'s have that energy too, so a level just beyond another method's edge (a negative depth) can be inside a free sheet's gap. The screened hybrid's depths can be a few tenths of an eV too large, as its gap is mostly wider than G₀W₀'s and lacks spin–orbit coupling. A substrate or a dielectric would narrow the gap, and make donors and acceptors shallower. A carrier spreads over the cell if its mean weight on the outer half of the atoms is over 60% of that on all. A charge that is only such a carrier isn't counted, and a method that doesn't hold a charge has no value for its levels. A defect that is positive at mid-gap acts as a donor, and one that is negative as an acceptor, while a neutral one may still be a deep trap. There two charges are given where a level lies within 0.1 eV, and a neutral defect's spread carrier counts as given up. The screening length is 2π times the in-plane polarisability. One-electron levels are Kohn–Sham eigenvalues above that method's valence band, aligned by the far atoms with no charge correction. They're among the ten bands on either side of the last filled one, less those that spread over the cell. Without spin or spin–orbit coupling each holds two electrons. HSE06's solid reservoirs have r²SCAN+rVV10's cells, which are scaled to its own minimum unless they hold layers, chains or molecules. In a limit that is rich in one of the host's elements, the monolayer sets the other's, and no further compound is considered. A method in which the monolayer is unstable against its elements has no such limits. Heights count from the bent sheet, and nearest atoms are in Å from the defect's middle, with z along the normal. Moments are Hirshfeld's. A small v is a vacancy.", "notes": ["In HSE06 the level to the charge +2 lies well inside the valence band, and isn't listed.", "At the charge -2, r²SCAN+rVV10 didn't hold a further electron at the defect."], "host_values": {"lattice_constants_Å": {"HSE06": [3.159], "r²SCAN+rVV10": [3.17], "rev-vdW-DF2": [3.173]}, "bonds_in_HSE06_Å": {"W–S": [2.4]}, "band_gap_eV": {"HSE06": 2.36, "screened hybrid": 2.93, "r²SCAN+rVV10": 1.97, "rev-vdW-DF2": 1.86, "r²SCAN+rVV10 with spin–orbit coupling": 1.71, "G₀W₀ from r²SCAN, on HSE06's structure": 2.7}, "valence_band_from_the_vacuum_eV": {"HSE06": -6.11, "screened hybrid": -6.43, "r²SCAN+rVV10": -5.95, "rev-vdW-DF2": -5.93, "r²SCAN+rVV10 with spin–orbit coupling": -5.72}, "static_screening_length_in_r²SCAN+rVV10_Å": 37.7, "formation_energy_eV_per_formula_unit": {"HSE06": -2.74, "r²SCAN+rVV10": -2.55, "rev-vdW-DF2": -2.49}}, "formation_energy_when_neutral_eV": {"from double-hcp La and α-S": {"HSE06": 1.2, "r²SCAN+rVV10": 1.16, "rev-vdW-DF2": 1.33}, "on the two limits": "They are lower bounds, since a guest's own compounds with the host's elements may form first, which can raise them by several eV.", "W-rich, with La from double-hcp La": {"HSE06": -0.17, "r²SCAN+rVV10": -0.11, "rev-vdW-DF2": 0.08}, "S-rich, with La from double-hcp La": {"HSE06": 1.2, "r²SCAN+rVV10": 1.16, "rev-vdW-DF2": 1.33}}, "charge_with_the_Fermi_level_at_mid_gap": {"HSE06": "0", "screened hybrid": "0", "r²SCAN+rVV10": "0", "rev-vdW-DF2": "0"}, "charges_stable_within_the_gap": {"HSE06": [1, 0, -1], "screened hybrid": [1, 0, -1]}, "charge_transition_levels": [{"transition": "(+1/0)", "from_the_vacuum_eV": {"HSE06": -5.43, "screened hybrid": -5.41, "r²SCAN+rVV10": -5.42, "rev-vdW-DF2": -5.55, "r²SCAN+rVV10 with spin–orbit coupling": -5.41}, "above_the_valence_band_eV": {"HSE06": 0.68, "screened hybrid": 1.02, "r²SCAN+rVV10": 0.53, "rev-vdW-DF2": 0.38, "r²SCAN+rVV10 with spin–orbit coupling": 0.31}, "below_the_conduction_band_eV": {"HSE06": 1.68, "screened hybrid": 1.91, "r²SCAN+rVV10": 1.45, "rev-vdW-DF2": 1.48, "r²SCAN+rVV10 with spin–orbit coupling": 1.4}}, {"transition": "(0/-1)", "from_the_vacuum_eV": {"HSE06": -4.3, "screened hybrid": -4.29, "r²SCAN+rVV10": -4.31, "rev-vdW-DF2": -4.44, "r²SCAN+rVV10 with spin–orbit coupling": -4.3}, "above_the_valence_band_eV": {"HSE06": 1.82, "screened hybrid": 2.14, "r²SCAN+rVV10": 1.64, "rev-vdW-DF2": 1.49, "r²SCAN+rVV10 with spin–orbit coupling": 1.42}, "below_the_conduction_band_eV": {"HSE06": 0.55, "screened hybrid": 0.79, "r²SCAN+rVV10": 0.33, "rev-vdW-DF2": 0.37, "r²SCAN+rVV10 with spin–orbit coupling": 0.29}}], "agreement_of_the_methods": "HSE06, r²SCAN+rVV10 and rev-vdW-DF2 agree on the sign of the formation energy from the elements, and span 0.17 eV, or 13% of the largest. HSE06, screened hybrid, r²SCAN+rVV10 and rev-vdW-DF2 agree on its charge at mid-gap. From the vacuum, the 4 functionals' (+1/0) levels span 0.14 eV, or 6% of HSE06's gap. From the vacuum, the 4 functionals' (0/-1) levels span 0.15 eV, or 6% of HSE06's gap.", "states": [{"charge": 1, "method": "HSE06", "net_spin_μB": 2, "structure": "One La lies 0.95 Å outwards from a site of S, with 6 W at 3.16 (×3) and 4.40 (×3) Å and 6 S at 3.18 Å.", "largest_moments_μB": ["La 0.48", "W 0.38", "W 0.38", "W 0.38"], "Bader_charges_e": ["La +1.63"], "one_electron_levels_in_the_gap_eV": {"HSE06": ["0.21 (×2): up, filled, 56% on W, 27% on S, 16% on La", "2.30: up, empty, 42% on S, 40% on W, 18% on La", "1.34 (×2): down, empty, 52% on W, 26% on S, 21% on La", "2.35: down, empty, 42% on S, 41% on W, 17% on La"], "r²SCAN+rVV10 with spin–orbit coupling": ["0.08 (×2): filled", "0.73: empty", "0.81: empty", "1.61: empty", "1.66: empty"]}, "charge_correction_eV": 0.98, "nearest_atoms": ["La 0.00 0.00 2.40", "W 0.00 -1.78 -0.21", "W -1.55 0.89 -0.21", "W 1.54 0.89 -0.21", "S -1.52 2.63 1.46", "S 1.52 -2.63 1.46", "S 3.03 0.00 1.46", "S 1.51 2.63 1.46", "S -3.04 0.00 1.46", "S -1.53 -2.63 1.46", "S 0.00 0.00 -1.79"], "next_states_found": [{"higher_by_eV": {"HSE06": 0.08}, "net_spin_μB": 0, "structure": "One La lies 0.96 Å outwards and 0.35 Å sideways from a site of S, with 6 S at 2.95 (×2), 3.14 (×2) and 3.52 (×2) Å and 5 W at 3.03, 3.25 (×2) and 4.26 (×2) Å."}, {"higher_by_eV": {"HSE06": 0.11}, "net_spin_μB": 0, "structure": "One La lies 0.96 Å outwards from a site of S, with 6 W at 3.16 (×2), 3.17, 4.39 (×2) and 4.42 Å and 6 S at 3.16 (×3) and 3.19 (×3) Å. Its moments are opposed (a broken-symmetry state), so this isn't a true gap between multiplets."}]}, {"charge": 0, "method": "HSE06", "net_spin_μB": 1, "structure": "One La lies 0.87 Å outwards and 0.14 Å sideways from a site of S, with 5 W at 3.05, 3.12 (×2), 4.28 and 4.32 Å and 6 S at 3.06, 3.08, 3.13, 3.17 and 3.29 (×2) Å.", "largest_moments_μB": ["W 0.33", "W 0.27", "La 0.23", "W -0.05"], "Bader_charges_e": ["La +1.49"], "one_electron_levels_in_the_gap_eV": {"HSE06": ["0.64 (×2): up, filled, 55% on W, 26% on S, 19% on La", "0.77: down, filled, 54% on W, 26% on S, 20% on La", "1.70: down, empty, 53% on W, 27% on S, 20% on La"], "r²SCAN+rVV10 with spin–orbit coupling": ["0.43: filled", "0.51: filled", "0.60: filled", "1.09: empty"]}, "nearest_atoms": ["La 0.00 0.00 2.33", "W -0.15 -1.86 -0.18", "W -1.68 0.76 -0.18", "W 1.48 0.82 -0.21", "S 1.40 -2.71 1.47", "S -1.63 2.53 1.47", "S 1.44 2.56 1.47", "S -1.66 -2.72 1.47", "S -3.17 -0.11 1.47", "S 2.96 -0.08 1.47", "S -0.10 -0.08 -1.76"]}, {"charge": -1, "method": "HSE06", "net_spin_μB": 0, "structure": "One La lies 0.80 Å outwards from a site of S, with 6 W at 3.04 (×3) and 4.33 (×3) Å and 6 S at 3.16 Å.", "Bader_charges_e": ["La +1.36"], "one_electron_levels_in_the_gap_eV": {"HSE06": ["0.04: filled, 60% on W, 35% on S, 5% on La", "1.10 (×2): filled, 55% on W, 26% on S, 20% on La"], "r²SCAN+rVV10 with spin–orbit coupling": ["0.87 (×2): filled", "0.94 (×2): filled"]}, "charge_correction_eV": 0.67, "nearest_atoms": ["La 0.00 0.00 2.26", "W 0.00 -1.81 -0.18", "W -1.57 0.91 -0.19", "W 1.57 0.91 -0.18", "S -1.53 2.65 1.47", "S 1.53 -2.65 1.47", "S 3.06 0.00 1.47", "S 1.53 2.65 1.47", "S -3.06 0.00 1.47", "S -1.53 -2.65 1.47", "S 0.00 0.00 -1.74"]}], "run_times": ["r²SCAN+rVV10 single point in our DFT code (48 atoms): 13 s on 4 vCPUs (AMD EPYC).", "r²SCAN+rVV10 rough relaxations of the search, up to eight in turn, in our DFT code, 15 runs (48 atoms): 55 to 5,143 s each on 4 vCPUs (AMD EPYC 9755).", "relaxations with a learned potential, and not DFT (48 atoms): 5 s on one shared H100.", "r²SCAN+rVV10 single point in our DFT code, 6 runs (108 atoms): 21 to 132 s each on 16 vCPUs (AMD EPYC, AMD EPYC 9755, Intel Xeon Platinum 8488C).", "r²SCAN+rVV10 relaxation in our DFT code, 7 runs (108 atoms): 60 to 988 s each on 16 vCPUs (AMD EPYC 9755).", "HSE06 single point in our DFT code (108 atoms): 15 s on one H200.", "HSE06 relaxation in our DFT code, 9 runs (108 atoms): 13 to 38 s each on one H100.", "HSE06 search for a lower electronic state in our DFT code, 5 runs (108 atoms): 32 to 76 s each on one H100.", "r²SCAN+rVV10 search for a lower electronic state in our DFT code, 4 runs (108 atoms): 243 to 346 s each on 16 vCPUs (AMD EPYC 9755, Intel Xeon 6975P-C).", "screened hybrid single point in our DFT code (108 atoms): 20 s on one H200.", "screened hybrid single point with a search for a lower electronic state in our DFT code, 4 runs (108 atoms): 36 to 89 s each on one H100.", "rev-vdW-DF2 single point in our DFT code (108 atoms): 19 s on 16 vCPUs (AMD EPYC).", "rev-vdW-DF2 relaxation with a search for a lower electronic state in our DFT code, 4 runs (108 atoms): 88 to 248 s each on 16 vCPUs (AMD EPYC 9755, Intel Xeon 6975P-C).", "r²SCAN+rVV10 spin–orbit single point in our DFT code (108 atoms): 9 s on one H200.", "r²SCAN+rVV10 spin–orbit single point with a search for a lower electronic state in our DFT code, 4 runs (108 atoms): 18 to 37 s each on one H100."]}